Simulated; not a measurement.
{"formula": "Ti4In5Al2", "space_group": "P2/m", "property": "Bader charges", "method": {"name": "r²SCAN, with Bader's analysis of the density", "program": "our DFT code", "known_error": "In our tests on over 100 crystals, our DFT code's and VASP's mean charges of an element differed by 0.01 e in the median, and by about 0.3 e at most, in perchlorates, where our DFT code's match a calculation with all the electrons."}, "notes": ["Sites are numbered by element in the order of the structure's list, and are given only where an element's atoms differ by 0.05 e or more.", "A Bader charge is not an oxidation state: in a salt it's usually smaller, and in an alloy it also counts how the atoms share the space.", "Our own script averages the atoms' charges, and gives any maximum of the density on a bond between two like atoms of a non-metal or metalloid to those atoms.", "Electrons between the atoms, as in an electride, count as an atom's unless the density has a maximum there."], "caution": "The crystal's structure or ground state is in some doubt; see the notes after the results.", "values": {"mean_charges_e": {"Ti": 0.96, "In": -0.55, "Al": -0.55}, "charges_of_unlike_sites_e": {"In1": -0.46, "In2": -0.55, "In3": -0.58}, "mean_basin_volumes_Å3": {"Ti": 13.2, "In": 24.3, "Al": 18.0}}, "structure": {"cell": {"a": 7.467, "b": 3.056, "c": 9.252, "beta": 94.93}, "sites": [["Ti", "2m", 0.2618, 0, 0.5672], ["Ti", "2m", 0.3101, 0, 0.1334], ["In", "1b", 0, 0.5, 0], ["In", "2n", 0.0483, 0.5, 0.3267], ["In", "2n", 0.343, 0.5, 0.8558], ["Al", "2n", 0.427, 0.5, 0.3682]], "relaxed_in": "r²SCAN", "starting_structure": "a calculated one from the Alexandria database"}, "ground_state": {"method": "r²SCAN", "program": "our DFT code", "energy_above_hull_meV_per_atom": 56, "magnetic_order": "antiferromagnetic"}, "notes_on_the_results": {"notes": ["The remaining notes are on the crystal's structure and ground state.", "Only some starts reach its moments, and DFT often gives such a metal moments that the real one lacks, so this one's may not be real."]}, "run_times": {"this_property": ["Our DFT code, r²SCAN single point with Bader charges (22 atoms, 200 k-points, spin-polarised): 2.5 min on 16 vCPUs (AMD EPYC)."]}}